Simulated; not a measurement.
{"formula": "Sr2TaN3", "space_group": "Cmc2_1", "property": "point defect", "of": {"defect": "N vacancy", "site": ["N", "8b", 0.1366, 0.198, 0.5318]}, "method": {"name": "HSE06 supercell at one k-point, with the atoms held where r²SCAN left them after a search in PBEsol, and corrected for its size", "program": "VASP 6.6.1, with our DFT code for the band gap and the permittivities, and pydefect 0.10.1 for the correction", "known_error": "Seven anion vacancies' levels were 0.5 eV from measured ones on average."}, "notes": ["Charges from +3 to −1 were calculated, in a supercell of 72 atoms whose images lie 11.2 Å apart. There, at one mean-value k-point, away from Γ, VASP relaxed nine defect structures with PBEsol, and then, with r²SCAN, the best at each charge that the defect held. A relaxation stops, often at its first step in the second functional, once it is predicted to gain under 4 meV more in the first or 8 meV in the second, and that gain is counted. One that runs out of steps may have up to 50 meV left. The size correction (after Kumagai and Oba) uses a static permittivity of 9.3 to 12.9 by axis. Of two sites it is on the one that is lowest at a charge of +3, by 0.54 eV in PBEsol. Its other charges were started only there, and on another site its levels may differ.", "The remaining notes are on the crystal's structure and ground state.", "The gap in r²SCAN is typically 20 to 30% too narrow, by our tests."], "caution": "Some of these results are doubtful; see the notes after them.", "values": {"host_band_gap_eV": 3.29, "stable_charges": [2, 1, 0], "further_charges_may_be_stable": true, "transition_levels": [{"charges": "+2/+1", "above_valence_band_eV": 0.45, "below_conduction_band_eV": 2.83}, {"charges": "+1/0", "above_valence_band_eV": 2.81, "below_conduction_band_eV": 0.47}]}, "structure": {"cell": {"a": 11.783, "b": 6.869, "c": 5.579}, "sites": [["Sr", "8b", 0.1612, 0.1703, 0], ["Ta", "4a", 0, 0.345, 0.4732], ["N", "4a", 0, 0.3933, 0.1271], ["N", "8b", 0.1366, 0.198, 0.5318]], "relaxed_in": "r²SCAN", "starting_structure": "a guess, made by putting other elements into another crystal's structure, and relaxing or resizing it with learned potentials"}, "ground_state": {"method": "r²SCAN", "program": "our DFT code", "energy_above_hull_meV_per_atom": 0, "magnetic_order": "none"}, "notes_on_the_results": {"notes": ["VASP then ran HSE06 on five of the defect's structures and on the perfect cell, with the atoms held. Those are the states that were stable in r²SCAN or might become so, and the hybrid hasn't tested any other charge. The valence-band top is the perfect cell's highest level, moved by r²SCAN's step from its k-point to the true top, and the gap of 3.3 eV is HSE06's by our DFT code. These values leave out spin–orbit coupling, which hardly changes the ground state's gap.", "As the Fermi level rises through the gap, the defect's charge goes from +2 to +1, then 0. (+2/+1) lies 0.45 eV above the valence-band top and 2.83 eV below the conduction-band bottom. (+1/0) lies 2.81 eV above the valence-band top and 0.47 eV below the conduction-band bottom. No negative state was found to be stable in the gap (but no starting structure put a second electron into the first one's distortion).", "Counting from the valence-band top, the study from r²SCAN's energies, in the same gap, has (+2/+1) at 0.52 eV; (+1/0) at 2.52 eV. That study's energy at a charge of 0 isn't plain r²SCAN's, whose self-interaction tends to spread a carrier. The trapped electron's energy is taken from its orbital, as calculated in the same structure without that carrier. Not all of that study's levels are settled.", "At a charge of +2, with one unpaired electron and 65% of the atoms' spin on one Ta, its nearest Ta (at first 1.93 Å away) moves about 0.05 Å outwards. At a charge of +1, its nearest Ta (at first 1.93 Å away) moves about 0.1 Å outwards. At a charge of 0, with one unpaired electron and 49% of the atoms' spin on one Ta, its nearest Ta (at first 1.93 Å away) moves about 0.05 Å outwards.", "With self-interaction taken out, the study in r²SCAN traps an electron 0.76 eV from the conduction-band bottom, at a charge of 0. Methods can differ by half an eV or more on such a carrier, even on one structure.", "HSE06 often makes so wide a gap too narrow, by a few tenths of an eV or, in the widest, by over 2 eV, so levels may lie further from one edge or both than is given, and one just inside the true gap may be missed."]}, "run_times": {"this_property": ["Our DFT code, r²SCAN single point (12 atoms, 48 k-points): 14 s on 4 vCPUs (Intel Xeon).", "Our DFT code, HSE06 single point (12 atoms, 48 k-points): 53 s on 16 vCPUs (Intel Xeon).", "Our DFT code, r²SCAN single point with band energies (12 atoms, 90 k-points, bands at 4 k-points): 20 s on 4 vCPUs (Intel Xeon).", "Our DFT code, r²SCAN DFPT Γ-point phonons, permittivity and Born charges with their ground state (12 atoms, 72 k-points, further k-points of its own for the field's response): 28 s on 16 vCPUs (AMD EPYC).", "pydefect, finite-size charge corrections, 17 runs: 2 to 3 s each on 4 vCPUs, summing to 37 s.", "Its runs, timed or not, include those on the perfect crystal, and the semilocal search for the defect's structures."]}}